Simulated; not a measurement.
{"material": "amorphous Zr₅₇Sc₃₅Sr₈ oxide", "nominal_atomic_percent": {"O": 63.57, "Sc": 12.75, "Sr": 2.91, "Zr": 20.77}, "how_its_cells_were_made": "The learned potential PET-MAD-S 1.6 cooled 6 melts of about 99 atoms (starting temperature 3700 to 4100 K) at 81 to 90 K/ps, with its pressure corrected to DFT's, to 45% of their starting temperature, and then to 300 K in a few ps. VASP, in r²SCAN+rVV10 without spin, then relaxed each glass's atoms and volume at 0 K. Springs kept the hot anions from pairing. So fast a quench leaves more disorder than a real glass has, and the composition may really crystallise or unmix.", "cell": "Number 1 of 6. One cell's values scatter about the glass's.", "atoms_in_the_cell": {"O": 61, "Sc": 12, "Sr": 3, "Zr": 20}, "structure": {"method": "A learned potential's quench, last relaxed in r²SCAN+rVV10 by our DFT code.", "cubic_cell_side_angstrom": 10.642, "positions_angstrom": {"O": [[4.55, 9.85, 6.56], [7.32, 10.29, 3.8], [9.27, 0.29, 5.34], [9.85, 0.9, 8.46], [5.51, 9.08, 0.24], [10.63, 9.67, 7.02], [3.2, 6.85, 9.03], [0.67, 8.31, 9.55], [2.63, 2.24, 2.22], [7.56, 2.58, 4.17], [10.3, 2.3, 2.44], [10.63, 7.77, 4.44], [10.34, 2.75, 10.31], [9.5, 5.41, 2.73], [5.15, 3.12, 2.18], [10.28, 2.82, 4.95], [0.45, 6.07, 7.26], [5.15, 0.5, 1.77], [2.45, 7.31, 3.86], [1.49, 1.13, 4.93], [4.98, 1.73, 7.37], [8.3, 8.8, 0.66], [4.69, 5.53, 3.71], [9.03, 4.8, 8.21], [1.95, 0.97, 7.54], [7.9, 8.5, 6.07], [7.8, 0.89, 1.52], [5.94, 8.48, 8.12], [9.87, 10.1, 2.87], [1.3, 4.42, 2.15], [2.32, 8.63, 6.81], [1.77, 0.31, 10.22], [0.39, 7.34, 1.52], [4.99, 1.21, 9.97], [7.08, 2.81, 9.42], [8.69, 2.65, 6.77], [9.14, 5.62, 0.06], [2.93, 8.71, 1.31], [3.62, 10.51, 4.16], [8.44, 5.61, 5.66], [7.47, 10.17, 9.24], [0.51, 3.19, 7.63], [0.96, 4.98, 4.84], [7.96, 7.72, 3.17], [2.96, 6.2, 6.48], [3.31, 5.97, 1.22], [1.07, 5.56, 9.92], [6.88, 6.6, 0.91], [6.63, 6.16, 8.89], [7.07, 0.31, 6.85], [8.64, 7.85, 8.49], [3.28, 3.09, 4.77], [3.66, 9.59, 8.99], [5.4, 6.72, 6.21], [7.86, 3.61, 1.26], [2.82, 3.26, 9.97], [5.37, 1.28, 4.89], [5.19, 4.06, 10.6], [6.04, 4.08, 6.02], [3.67, 4.06, 7.54], [5.37, 8.58, 3.17]], "Sc": [[0.76, 6.16, 3.18], [1.35, 7.19, 5.83], [4.27, 1.63, 3.24], [6.75, 9.61, 1.95], [2.19, 5.21, 8.2], [7.03, 4.98, 10.4], [10.04, 6.42, 8.99], [1.36, 2.1, 9.25], [5.54, 9.87, 4.78], [7.27, 6.69, 6.97], [4.7, 3.05, 8.88], [3.43, 0.98, 5.93]], "Sr": [[1.56, 9.64, 3.34], [7.13, 4.93, 3.6], [9.84, 0.01, 0.38]], "Zr": [[4.12, 7.81, 7.42], [1.97, 7.19, 0.08], [8.97, 2.85, 8.75], [1.37, 3.03, 3.85], [6.36, 2.13, 0.82], [4.25, 4.83, 5.64], [1.57, 9.72, 8.37], [3.82, 10.27, 0.3], [8.96, 8.92, 4.39], [6.93, 8.02, 9.86], [8.85, 1.25, 3.47], [6.76, 2.22, 6.0], [3.43, 3.91, 1.17], [4.07, 7.16, 2.76], [9.95, 4.5, 6.23], [8.92, 7.08, 1.54], [5.62, 10.59, 8.29], [8.63, 9.77, 7.56], [0.06, 1.32, 6.41], [9.95, 3.95, 1.3]]}}, "density": {"method": "The volume that VASP's r²SCAN+rVV10 gave after the learned potential's quench.", "known_error": "It was 4% from the measured density (root mean square) in 45 oxide glasses and dense films.", "g_per_cm3": 4.96}, "thermal_conductivity": {"method": "Calculated by the harmonic theory of Allen and Feldman, in r²SCAN+rVV10 without spin, by our plane-wave PAW DFT code. That relaxed the cell's atoms again at its volume, to 0.003 eV/Å, and found its force constants by perturbation theory, at 500 eV and Γ. They were interpolated to 4×4×4 wavevectors, with the long-ranged forces of the Born charges. A mode's diffusivity sums its couplings to the others by the heat flux, and we gave that sum's delta function a Gaussian's standard deviation of 1.2 meV, which is four spacings of the lower half of the modes. The modes have Bose–Einstein statistics, and the structure is frozen at every temperature. Anharmonicity, the long free paths of sound waves, any electrons' heat and a film's interfaces are left out.", "known_error": "It usually reads low, and it failed its check on films. For about 55 bulk oxide glasses at room temperature, it gave a median 0.8 of the measured value, and 0.65 to 1.1 for eight in ten. About a quarter of those were measured as diffusivities, which we multiplied by our own heat capacities. For 19 oxide and nitride films the median was 0.8 too, but that range was 0.5 to 1.6, and it predicted the changes between one laboratory's films no better than assuming none. In–Zn and In–Ga–Zn oxides read 0.45 to 0.75, and no oxide of Hf or Zr could be checked. Other temperatures are nearly unchecked, and the cold values can be much lower still, as Si₃N₄'s was at 100 K.", "at_300_k_w_per_m_k": 1.03, "along_x_y_and_z_at_300_k_w_per_m_k": [1.06, 0.97, 1.06], "by_temperature_w_per_m_k": {"100 K": 0.481, "150 K": 0.698, "200 K": 0.851, "250 K": 0.956, "300 K": 1.03, "400 K": 1.11, "500 K": 1.16, "600 K": 1.19}}, "dielectric_response": {"method": "Perturbation theory in r²SCAN+rVV10 by our DFT code, on a shifted 2×2×2 mesh, with the ions' part from the harmonic modes at Γ. One soft mode can dominate that part in a cell.", "known_error": "These weren't themselves checked against measurements. In 356 oxide cells both constants were a median 2% above those of a method in VASP, whose static constant erred by about 25% against measured oxides. That one was 1.6 to 1.8 times too high for five of nine films with much La or Zr, and only 0.4 to 0.6 of the four highest measured constants, those of Nb₂O₅, SrTa₂O₆, LaLuO₃ and a bismuth borate.", "electronic_dielectric_constant": 4.47, "static_dielectric_constant": 22.2, "mean_born_charges_e": {"O": -2.53, "Sc": 3.81, "Sr": 2.69, "Zr": 5.04}}, "run_times": ["r²SCAN+rVV10 relaxation, perturbation theory with a field and Allen–Feldman sums in our DFT code (96 atoms): 418 s on 16 vCPUs (AMD EPYC)."]}